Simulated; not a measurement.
{"formula": "HgCd3Te4", "space_group": "I-42m", "property": "point defect", "of": {"defect": "Te vacancy"}, "method": {"name": "DD-RSH-CAM supercell at one k-point, with the atoms held where r²SCAN+rVV10 left them after a search in PBEsol, and corrected for its size", "program": "VASP 6.6.1, with our DFT code for the band gap and the permittivities, and pydefect 0.10.1 for the correction", "known_error": "Seven anion vacancies' levels were 0.2 eV from measured ones on average."}, "notes": ["Charges from +2 to 0 were calculated, in a supercell of 48 atoms whose images lie 12.2 Å apart. There, at one mean-value k-point, away from Γ, VASP relaxed eight defect structures with PBEsol, and then, with r²SCAN+rVV10, the best at each charge that the defect held. A relaxation stops, often at its first step in the second functional, once it is predicted to gain under 4 meV more in the first or 8 meV in the second, and that gain is counted. One that runs out of steps may have up to 50 meV left. The size correction (after Kumagai and Oba) uses a static permittivity of 12.9.", "Only the nearest neighbours are listed, so longer bonds may be left out.", "The remaining notes are on the crystal's structure and ground state.", "Without spin–orbit coupling, a narrow gap in r²SCAN+rVV10 of a compound of Sb, Te, Hg or Tl can be too wide as well as too narrow.", "With spin–orbit coupling a gap in r²SCAN+rVV10 is usually too narrow, so it needn't be nearer the real one than the gap without."], "caution": "Some of these results are doubtful; see the notes after them.", "structure": {"cell": {"a": 6.518, "c": 13.042}, "sites": [["Hg", "2a", 0, 0, 0], ["Cd", "2b", 0, 0, 0.5], ["Cd", "4d", 0, 0.5, 0.25], ["Te", "8i", 0.2494, 0.2494, 0.3747]], "relaxed_in": "r²SCAN+rVV10", "starting_structure": "a calculated one from the Alexandria database"}, "values": {"host_band_gap_eV": 1.47, "stable_charges": [2, 0], "further_charges_may_be_stable": true, "transition_levels": [{"charges": "+2/0", "above_valence_band_eV": 0.79, "below_conduction_band_eV": 0.68}]}, "ground_state": {"method": "r²SCAN+rVV10", "program": "our DFT code", "energy_above_hull_meV_per_atom": 3, "magnetic_order": "none"}, "notes_on_the_results": {"notes": ["VASP then ran DD-RSH-CAM on three of the defect's structures and on the perfect cell, with the atoms held. Those are the states that were stable in r²SCAN or might become so, and the hybrid hasn't tested any other charge. The valence-band top is the perfect cell's highest level, moved by r²SCAN's step from its k-point to the true top, and the gap of 1.5 eV is DD-RSH-CAM's by our DFT code. These values leave out spin–orbit coupling, which narrows the ground state's gap by 0.25 eV. DD-RSH-CAM's share of exact exchange falls from 100% at short range to 12% at long range, which is the inverse of the crystal's electronic permittivity, and is half way between at 0.4 Å.", "As the Fermi level rises through the gap, the defect's charge goes from +2 to 0. (+2/0) lies 0.79 eV above the valence-band top and 0.68 eV below the conduction-band bottom. It takes more than one electron at once (negative U), and there the charge +1 lies 0.65 eV higher by a hydrogen-like estimate. No negative state was found to be stable in the gap.", "Counting from the valence-band top, the study from r²SCAN+rVV10's energies, in HSE06's gap of 1.1 eV, has (+2/0) at 0.48 eV. That puts (+2/0) 0.67 eV below HSE06's conduction-band bottom.", "At a charge of +2, its 3 nearest Cd (at first 2.82 Å away) move about 0.65 Å outwards, and its nearest Hg (at first 2.83 Å away) moves about 0.7 Å outwards. At a charge of 0, one Hg atom nearby moves 1.8 Å towards the site, and then has 1 Cd at 2.84 Å and 2 Te at 3.35 Å.", "No run was made at a negative charge, since the search stops where PBEsol shows no level of the defect's own for more electrons, so such a state isn't ruled out.", "Another form of this crystal is 1 meV per atom lower, so this one may be unstable to a distortion that this supercell can't hold."]}, "run_times": {"this_property": ["Our DFT code, r²SCAN DFPT permittivity and Born charges with their ground state (8 atoms, 147 k-points, further k-points of its own for the field's response): 2.8 min on 4 vCPUs (Intel Xeon 6975P-C).", "Our DFT code, RPA@r²SCAN dielectric matrix at one q-point with its ground state (8 atoms, 4 k-points, 1,156 empty bands, 150 eV screening cutoff): 22 s on 16 vCPUs (AMD EPYC).", "Our DFT code, DD-RSH-CAM single point (8 atoms, 75 k-points): 54 s on 16 vCPUs (AMD EPYC).", "Our DFT code, r²SCAN single point, 2 runs (8 atoms): 5 s (32 k-points) and 15 s (147 k-points) on 4 vCPUs (Intel Xeon 6975P-C).", "Our DFT code, r²SCAN single point with band energies, 3 runs (8 atoms, 75 k-points): from 7 s (bands at 4 k-points) to 22 s (bands at 61 k-points) on 4 vCPUs (AMD EPYC), summing to 49 s.", "Our DFT code, HSE06 single point (8 atoms, 75 k-points): 80 s on 16 vCPUs (Intel Xeon).", "Our DFT code, r²SCAN DFPT Γ-point phonons, permittivity and Born charges with their ground state (8 atoms, 147 k-points, further k-points of its own for the field's response): 69 s on 16 vCPUs (AMD EPYC).", "pydefect, finite-size charge corrections, 13 runs: 1 to 3 s each on 4 vCPUs, summing to 28 s.", "Its runs, timed or not, include those on the perfect crystal, and the semilocal search for the defect's structures."]}}